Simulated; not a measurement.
{"formula": "BaMoO4", "space_group": "I4_1/a", "property": "spin–orbit splittings at the band edges", "method": {"name": "r²SCAN with spin–orbit coupling", "program": "dft", "known_error": "In our tests on 11 semiconductors with no atom heavier than tellurium, r²SCAN's split-off energies were typically 5% under the measured ones (in Carrier and Wei, arXiv:cond-mat/0403409), while its gaps are usually too narrow, and its spin splittings have had only one test against measurement (Sakano et al., arXiv:1205.3005)."}, "notes": ["The bands, and so the gap, were made self-consistent with spin–orbit coupling, with no atom moved.", "The crystal has an inversion, which with time reversal keeps every level twofold, so no band's spins are split.", "The remaining notes are on the crystal's structure and ground state.", "In a wide-gap oxide of Ti, V, Nb, Ta, Mo or W, the gap in r²SCAN is typically 0 to 15% below the measured edge of absorption, by our tests."], "caution": "The crystal's structure or ground state is in some doubt; see the notes after the results.", "structure": {"origin_choice": 2, "cell": {"a": 5.615, "c": 12.761}, "sites": [["Ba", "4a", 0, 0.25, 0.125], ["Mo", "4b", 0, 0.25, 0.625], ["O", "16f", 0.1209, 0.0177, 0.7025]], "relaxed_in": "r²SCAN", "starting_structure": "a measured one from the Crystallography Open Database"}, "values": {"r²SCAN_gap_without_the_coupling_eV": 4.51, "r²SCAN_gap_with_the_coupling_eV": 4.5, "valence_top_at": "Γ", "conduction_bottom_at": "Γ", "valence_spin_splitting_meV": 0, "valence_spin_splitting_coefficient_α_eV_Å": 0, "conduction_spin_splitting_meV": 0, "conduction_spin_splitting_coefficient_α_eV_Å": 0}, "measured": ["Measured: optical gap 4.47 eV (scheelite, powder, ball-milled 30 min at 850 rpm, crystallite size 27 nm, UV-Vis absorption).", "Measured: optical gap 4.5 eV (scheelite, powder, ball-milled 5 h at 500 rpm, crystallite size 24 nm, UV-Vis absorption).", "Measured: optical gap 4.3 eV (scheelite, powder, solid-state synthesis at 900 C, crystallite size 154 nm, UV-Vis absorption)."], "ground_state": {"method": "r²SCAN", "program": "dft", "energy_above_hull_meV_per_atom": 0, "magnetic_order": "none"}, "notes_on_the_results": {"notes": ["Without the coupling, neither edge is a threefold level that lies clear of the other bands, so no split-off energy is given.", "The remaining notes are on the crystal's structure and ground state.", "Learned potentials relaxed some other structures of this formula and put them higher, and DFT didn't calculate them, so one may still be lower."]}, "run_times": {"this_property": ["r²SCAN+SOC single point with band energies (12 atoms, 4×4×4 k-mesh, with a search for the band edges): 73 s on 16 vCPUs (Intel Xeon)."]}}